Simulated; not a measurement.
{"material": "amorphous Ti₀.₈Al₀.₂O₁.₉ on GaN", "family": "amorphous insulators on GaN and silicon carbide", "design": {"channel": "GaN", "host": "Ti", "guest": "Al", "share": 0.2, "nitrogen": 0}, "what": "band alignment of amorphous Ti₀.₈Al₀.₂O₁.₉ on GaN(0001)", "method": "The line-up is the mean of 10 stacks in r²SCAN, and the insulator's edges are the median of 6 vibrating cells in dielectric-dependent PBE0. All were quenched with the learned potential PET-MAD. The channel's edges are HSE06's, with spin–orbit coupling. The code is our DFT code, but for the channel's lattice and spin–orbit shift and the permittivity, which are VASP's. The interfaces are abrupt, with no interlayer. A stack has a gap if r²SCAN gives it over 0.3 eV at its one k-point. The others are averaged in, and the barriers are unsound if they are the majority. VASP is version 6.6.1, in our patched build r9 for the channel, and our patched build r10 for the permittivity. Stacks and cells of the glass are tested by their structures, with limits of our own, and those that fail are left out of the means. A stack fails if no chain of bonds leads through its insulator, if it holds a molecule of N₂, or if it partly crystallised. A cell of the glass fails for either of the last two reasons, and also counts as partly crystallised if neighbouring cations' bond-order vectors q₆ overlap by over 0.5 on average. One with a bond between two anions is also run in r²SCAN on 2×2×2 k-points, and fails unless it has a gap of at least 0.5 eV there. Any that fail several tests are counted under only one. The method's own check against measurements was made without these tests. In 5 of the 6 cells of the glass that count, the conduction edge passes over a different number of empty levels in the snapshot than at rest, so its shift with the vibrations is partly a change of level. PET-MAD gives forces in two ways, as the gradient of its energy and by a quicker direct prediction, which needn't agree with it. The glass alone was quenched with the gradient. The stacks, and the glasses in the method's own check against measurements, were quenched with the direct forces. On average, the middles of the stacks' films are 95% as dense as the glass. The optical permittivity is from r²SCAN in VASP.", "check_against_measurements": {"summary": "Barriers for holes were compared with 18 photoemission values from three groups, mostly of simple oxides on GaN. A change of insulator within one group's values was 0.63 eV off, against 1.03 eV for predicting no change, but among the metal oxides alone it was hardly better than predicting no change. Barriers for electrons failed the same check (1.6 eV off, no better than no change), and oxynitrides, the interface's own dipole and the other properties are unchecked.", "properties": {"barrier for holes": {"bar": "missed, with an error in a change of 0.63 eV, where 0.5 was allowed and predicting no change gives 1.03", "least_change_taken_as_resolved": "0.65 eV"}}, "failed": {"barrier for electrons": "an error in a change of 1.63 eV, against a bar of 0.50 and 1.60 for predicting no change"}}, "known_limit": "Against 12 measured cases on GaN and SiC, ten of this method's conduction edges were within about 0.8 eV, as often high as low. MgO's was about 3 eV too low, and that of an oxide of Al and Ti 1.5 eV too high. So a change in the barrier for electrons between insulators was no better than predicting none.", "caveats": ["By our own rule, a cell is partly crystallised if its cations' strongest Bragg peak is over half a perfect crystal's. Glassy ones have 0.15 to 0.4 of it, and some lie between.", "The hybrid's gaps of these glasses can miss those of real films by about 2 eV either way. Silica's is 9.9 eV against a measured 8.9 (Afanas'ev and Stesmans, 2000), and MgO's barriers on GaN are 2.3 eV for holes and 0.1 for electrons, against a measured 1.2 and 2.8 (Supardan and colleagues, 2019)."], "why_null": "On GaN, this method put the conduction edge about 3 eV too low for MgO, and 1.5 eV too high for an oxide of Al and Ti, so it gives no barrier for electrons for insulators like those.", "against_photoemission": "This very pair wasn't compared. In the check's TiO₂ on GaN, the insulator's conduction edge over the channel's valence edge is 0.53 eV above one group's measured value, and the barrier for holes is 0.34 eV above one group's measured value. This design may miss by another amount.", "percent_of_stacks_with_a_gap": 100.0, "channel_gap_ev": 3.154, "values": {"electron_barrier_ev": null, "hole_barrier_ev": 1.079, "insulator_gap_ev": 5.028, "density_g_cm3": 3.165, "optical_permittivity": 4.156}, "standard_errors_of_sampling": {"electron_barrier_ev": null, "hole_barrier_ev": 0.15, "insulator_gap_ev": 0.094, "density_g_cm3": 0.043, "optical_permittivity": 0.068}, "tests_of_the_structures": {"stacks": {"calculated": 10, "passed": 10}, "cells_of_the_glass": {"calculated": 6, "passed": 6}}, "definitions": "The barrier for holes is the channel's valence edge less the insulator's, and that for electrons is the insulator's conduction edge less the channel's. By our own rule, the glass's valence edge passes over one filled level for every 20 anions, which in oxides usually puts it 0.2 to 0.7 eV under the highest, and with nitrogen can put it further. Its conduction edge passes over up to as many empty levels that are spread over fewer than ten atoms.", "run_times": ["r²SCAN and HSE06 on the channel's crystal in our DFT code (4 atoms): 11 s on 16 vCPUs (Intel Xeon).", "melt and quench of the insulator on the channel with PET-MAD, 10 runs (293 atoms): 1,345 to 2,714 s each on 16 vCPUs (AMD EPYC, Intel Xeon).", "r²SCAN relaxation of the stack in our DFT code, 10 runs (383 atoms): 422 to 1,247 s each on 16 vCPUs (AMD EPYC, Intel Xeon).", "melt, quench and vibrations of the glass with PET-MAD, on its energy's gradient, 6 runs (116 atoms): 3,878 to 4,154 s each on 4 vCPUs (AMD EPYC).", "r²SCAN relaxation of the glass in our DFT code, 6 runs (116 atoms): 166 to 371 s each on 16 vCPUs (AMD EPYC).", "levels of the glass in our DFT code, once with HSE06 and twice with dielectric-dependent PBE0, 6 runs (116 atoms): 384 to 989 s each on 16 vCPUs (AMD EPYC, Intel Xeon)."]}